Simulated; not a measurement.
{"material": "amorphous Sb₃₁Ge₇Se₆₂", "nominal_atomic_percent": {"Ge": 7.0, "Sb": 31.0, "Se": 62.0}, "how_its_cells_were_made": "A learned potential (a NEP) cooled 6 melts of about 100 atoms (starting temperature 1200 K) at 0.7 K/ps, under 0.3 GPa, and another, PET-MAD, annealed them. VASP, in r²SCAN+rVV10 without spin, then relaxed each glass's atoms and volume at 0 K. The melts were cooled under a load, which was chosen to bring six trial glasses near their measured densities. So fast a quench leaves more disorder than a real glass has, and the composition may really crystallise or unmix.", "cell": "Number 1 of 6. One cell's values scatter about the glass's.", "atoms_in_the_cell": {"Ge": 7, "Sb": 30, "Se": 60}, "structure": {"method": "A learned potential's quench, last relaxed in r²SCAN+rVV10 by our DFT code.", "cubic_cell_side_angstrom": 14.238, "positions_angstrom": {"Ge": [[11.39, 8.36, 0.53], [7.21, 11.83, 14.04], [2.46, 0.3, 4.14], [2.11, 6.58, 0.74], [11.1, 2.89, 6.51], [4.67, 2.2, 11.79], [7.54, 2.61, 5.49]], "Sb": [[4.59, 10.29, 12.39], [12.55, 9.08, 10.46], [8.23, 9.21, 3.88], [4.84, 8.28, 2.26], [5.28, 1.3, 8.27], [11.04, 1.45, 0.02], [13.63, 7.43, 4.96], [13.64, 4.2, 0.95], [8.47, 9.15, 11.38], [13.62, 5.07, 7.81], [3.25, 3.56, 1.82], [6.11, 6.24, 5.41], [7.09, 3.35, 1.82], [0.7, 11.42, 12.66], [12.6, 0.24, 3.91], [11.61, 10.75, 3.25], [5.58, 8.51, 8.66], [0.2, 1.08, 7.09], [7.37, 5.18, 10.43], [1.33, 3.21, 10.52], [11.96, 8.98, 6.79], [10.1, 5.36, 3.55], [5.24, 11.72, 6.63], [4.69, 12.43, 2.03], [9.63, 5.09, 13.35], [2.31, 0.36, 13.85], [12.21, 12.83, 9.21], [2.02, 8.97, 9.71], [8.64, 12.87, 10.64], [1.16, 11.26, 5.14]], "Se": [[5.02, 1.94, 14.09], [8.14, 7.48, 9.29], [4.57, 10.47, 3.75], [2.33, 11.46, 10.49], [5.0, 6.12, 7.74], [3.55, 9.85, 7.38], [0.69, 9.18, 3.65], [9.78, 10.7, 9.56], [6.59, 9.52, 14.05], [6.32, 10.56, 10.42], [3.05, 0.53, 11.33], [2.65, 8.89, 0.91], [0.18, 5.54, 10.24], [4.75, 0.31, 3.53], [10.89, 7.58, 12.61], [11.67, 2.34, 2.34], [1.4, 12.72, 2.95], [12.93, 12.06, 5.55], [7.96, 5.85, 2.14], [5.46, 3.68, 5.1], [7.1, 9.88, 6.91], [3.91, 7.1, 4.42], [12.71, 4.13, 5.29], [13.85, 10.09, 8.36], [4.17, 7.76, 10.89], [0.31, 6.05, 13.54], [11.62, 6.79, 8.19], [7.31, 12.64, 2.0], [4.2, 5.62, 0.29], [14.17, 14.01, 13.01], [13.09, 9.89, 0.63], [10.63, 0.32, 10.37], [3.72, 4.18, 10.87], [9.79, 4.38, 10.86], [1.62, 2.9, 14.06], [1.5, 5.42, 2.74], [9.01, 4.13, 6.62], [5.48, 12.86, 12.84], [8.52, 1.93, 3.45], [12.23, 3.42, 13.0], [9.62, 9.69, 1.57], [7.3, 0.66, 6.8], [6.65, 1.77, 10.51], [8.55, 2.5, 13.99], [1.14, 6.68, 6.7], [7.19, 6.09, 12.82], [9.35, 12.01, 13.04], [9.49, 11.13, 4.94], [9.81, 7.48, 5.04], [0.5, 8.62, 11.87], [5.26, 13.02, 8.92], [0.16, 14.21, 9.43], [11.25, 13.09, 2.23], [1.62, 3.15, 7.84], [10.76, 0.64, 5.87], [12.52, 11.54, 11.59], [2.43, 13.98, 6.46], [11.95, 6.45, 1.94], [12.11, 2.98, 8.63], [1.36, 2.28, 3.79]]}}, "density": {"method": "The volume that VASP's r²SCAN+rVV10 gave after the learned potential's quench.", "known_error": "It was about 4% under the measured density in 32 chalcogenide glasses and films.", "g_per_cm3": 5.12}, "thermal_conductivity": {"method": "Calculated by the harmonic theory of Allen and Feldman, in r²SCAN+rVV10 without spin, by our plane-wave PAW DFT code. That relaxed the cell's atoms again at its volume, to 0.003 eV/Å, and found its force constants by perturbation theory, at 300 eV and Γ. They were interpolated to 4×4×4 wavevectors. The long-ranged forces of the Born charges are left out in this cell, where the filled and empty levels at that k-point, which may be a defect's, lie within 0.5 eV, and the levels there are smeared by 0.05 eV. A mode's diffusivity sums its couplings to the others by the heat flux, and we gave that sum's delta function a Gaussian's standard deviation of 0.36 meV, which is four spacings of the lower half of the modes. The modes have Bose–Einstein statistics, and the structure is frozen at every temperature. Anharmonicity, the long free paths of sound waves, any electrons' heat and a film's interfaces are left out.", "known_error": "It usually reads low, and it failed its check on changes. For about 35 chalcogenide glasses and films at room temperature, it gave a median of about 0.75 of the measured value, and 0.6 to 1.15 for eight in ten. Most bulk selenides read about 0.7, as did Ge₂Sb₂Te₅, the best-measured film, while one laboratory's films and two Te-rich glasses mostly read high. It followed the changes among bulk Ge–Ga–Se glasses, but among like tellurides it did worse than assuming none. Other temperatures are unchecked, and many such glasses soften or crystallise below 600 K.", "at_300_k_w_per_m_k": 0.159, "along_x_y_and_z_at_300_k_w_per_m_k": [0.157, 0.168, 0.153], "by_temperature_w_per_m_k": {"100 K": 0.144, "150 K": 0.153, "200 K": 0.157, "250 K": 0.158, "300 K": 0.159, "400 K": 0.16, "500 K": 0.161, "600 K": 0.161}}, "run_times": ["r²SCAN+rVV10 relaxation, perturbation theory and Allen–Feldman sums in our DFT code (97 atoms): 912 s on 16 vCPUs (AMD EPYC)."]}